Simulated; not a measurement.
{"formula": "PbNpF6", "space_group": "Fm-3m", "property": "effective masses", "method": {"name": "r²SCAN without spin–orbit coupling or phonons, as the bare bands' conductivity masses, averaged over each edge's carriers at 300 K", "program": "The DFT code and BoltzTraP2 26.3.1"}, "notes": ["The distance to the next band is the least at one k-point, among the states within 0.1 eV of the edge.", "A density-of-states mass is that of one band with both spins which would hold as many carriers.", "The moments are held in their order, which a real crystal may have lost at 300 K. Another order, even of nearly the same energy, can halve or double a heavy mass.", "Values are capped at 50 mₑ. A heavier mass is only rough, and the interpolation's noise can make it far too light.", "In reality an actinide's 5f bands are much changed by spin–orbit coupling and by correlation, which are left out, so the figures for any edge that is made of them are only a rough guide.", "The remaining notes are on the crystal's structure and ground state.", "A partly filled 5f shell has several states in r²SCAN, and a calculation can end in one that is up to 0.1 eV per atom above the lowest, with another gap and another ranking of the magnetic orders.", "The ground state's moments on neptunium are the spins alone, without the orbital moments that spin–orbit coupling brings. The real moments on neptunium, and their order, may be quite different, or they may vanish.", "r²SCAN puts the filled 5f levels of neptunium too high and the empty ones too low, so the real gap may be much wider than r²SCAN's, as it was by 1.5 to 2 eV in our tests of three dioxides.", "With spin–orbit coupling a gap in r²SCAN is usually too narrow, so it needn't be nearer the real one than the gap without.", "r²SCAN can choose the wrong magnetic order, or give one to a crystal that really has none."], "caution": "Some of these results are doubtful; see the notes after them.", "structure": {"cell": {"a": 9.242}, "sites": [["Pb", "4a", 0, 0, 0], ["Np", "4b", 0.5, 0.5, 0.5], ["F", "24e", 0.265, 0, 0]], "relaxed_in": "r²SCAN", "starting_structure": "a calculated one from the Alexandria database"}, "values": {"electron_mass_mₑ": "over 50", "electron_density_of_states_mass_mₑ": 28, "effective_density_of_conduction_states_at_300_K_per_cm3": 3.7e+21, "conduction_bottom_at": "Γ", "distance_to_the_next_conduction_band_of_its_spin_eV": 0.04, "distance_to_the_conduction_bottom_of_the_other_spin_eV": 0.24, "hole_mass_mₑ": "over 50", "hole_density_of_states_mass_mₑ": 45, "effective_density_of_valence_states_at_300_K_per_cm3": 7.6e+21, "valence_top_at": "L", "distance_to_the_next_valence_band_of_its_spin_eV": 0.0, "distance_to_the_valence_top_of_the_other_spin_eV": 1.71}, "ground_state": {"method": "r²SCAN", "program": "dft", "energy_above_hull_meV_per_atom": 70, "magnetic_order": "ferromagnetic", "kind_of_order_is_decided_in_this_method": false}, "notes_on_the_results": {"notes": ["The conduction band comes within 0.02 eV of its bottom at L too.", "Electrons, whose edge lies at Γ: 190 mₑ in all directions. Their band comes within 0.02 eV of that edge at L, where the gap counts as direct. Their density-of-states mass, that of one band with both spins which would hold as many carriers as all their valleys do, is 27.9 mₑ. At the edge's own wavevector, the next band of its spin lies 0.20 eV higher. Among the states within 0.1 eV of the edge, that vertical distance falls to about 0.04 eV. The other spin's edge lies about 0.24 eV higher.", "Holes, whose edge lies at L: 460 mₑ in all directions. Their density-of-states mass, that of one band with both spins which would hold as many carriers as all their valleys do, is 45.2 mₑ. At the edge's own wavevector, the next band of its spin lies 0.02 eV lower. Among the states within 0.1 eV of the edge, that vertical distance falls to zero. The other spin's edge lies about 1.71 eV lower.", "The gap of these bands, 2.09 eV, is well under HSE06's, 4.25, so their edges may be other states than the real ones, or have other shapes.", "The remaining notes are on the crystal's structure and ground state.", "The magnetic order is undecided, since the orders that were compared may have ended in different structures or states."], "on_the_method": {"known_error": "We have no test on magnets or on bands as narrow as its electrons' and holes', whose masses depend strongly on the functional, and whose real carriers often hop as small polarons."}}, "run_times": {"this_property": ["r²SCAN single point with band energies, 2 runs (8 atoms, 6×6×6 k-mesh, spin-polarised): 23 s (bands at 20 k-points) and 34 s (bands at 48 k-points) on 4 vCPUs (Intel Xeon).", "r²SCAN single point with band energies, 3 runs (8 atoms, 6×6×6 k-mesh, spin-polarised): from 13 s (bands at 112 k-points) to 39 s (bands at 320 k-points) on 16 vCPUs (Intel Xeon), summing to 73 s.", "BoltzTraP2, band interpolation and Boltzmann transport (8 atoms, 8 bands, 144 irreducible k-points): 7 s on 4 vCPUs (AMD EPYC).", "Together these used 24 vCPU-minutes."]}}